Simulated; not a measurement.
{"formula": "Ge0.25Sn0.75Se", "space_group": "Pnma", "property": "random alloy", "of": {"alloy": "Ge1-xSnxSe", "x": 0.75}, "method": {"name": "r²SCAN+rVV10 on a special quasirandom cell of 96 atoms, at 0 K and without the entropy of mixing; the gap is HSE06's without spin–orbit coupling, self-consistent on one k-point, plus what a dense mesh adds in the end members, and with degenerate band edges averaged", "program": "The DFT code, and icet 4.0 for the arrangement", "known_error": "In our tests on 150 semiconductors to which it gave 1 to 4 eV, HSE06 missed the measured gap by 0.3 eV on average, and was up to about 1 eV too narrow in ionic ones; in 15 alloys, mostly of tetrahedral semiconductors, its bowing was 0.2 eV off on average."}, "notes": ["A point with no name holds a band edge of an end member, and in the alloy may lie on a valley's slope.", "The gap with spin–orbit coupling is HSE06's, less the 0.03 eV that the coupling takes from the end members' gaps in r²SCAN+rVV10, in proportion.", "The distances are means over each shared site's 3 nearest atoms.", "The formation energy is relative to grey Sn, diamond Ge and trigonal Se.", "Coordinates of k are in the reciprocal axes of the conventional cell."], "structure": {"cell": {"a": 11.401, "b": 4.039, "c": 4.579}, "sites": [[{"Ge": 0.25, "Sn": 0.75}, "4c", 0.1194, 0.25, 0.1187], ["Se", "4c", 0.3529, 0.25, 1.01]], "relaxed_in": "r²SCAN+rVV10", "starting_structure": "one between the relaxed GeSe and SnSe, both begun in the structure of GeSe, which is a measured one from the Crystallography Open Database"}, "values": {"band_gap_eV": 1.13, "band_gap_with_spin_orbit_eV": 1.1, "gap_type": "indirect", "valence_top_at": "near k = (0, 0, 0.33)", "conduction_bottom_at": "near k = (0, 0.32, 0)", "least_direct_gap_eV": 1.48, "gaps_to_the_conduction_edge_at_other_points_eV": {"Γ": 1.28, "near k = (0, 0.43, 0.1)": 1.35, "near k = (0, 0.31, 0.23)": 1.38, "near k = (0, 0, 0.16)": 1.41}, "bowing_at_this_x_eV": 0.16, "end_members_gaps_in_this_structure_eV": {"GeSe": 1.36, "SnSe": 1.04}, "mixing_energy_meV_per_atom": 4.6, "interaction_parameter_eV_per_shared_site": 0.049, "formation_energy_eV_per_atom": -0.408, "density_g_per_cm3": 5.86, "volume_Å3_per_atom": 26.35, "volume_above_vegards_law_percent": 0.3, "mean_nearest_neighbour_distances_Å": {"Ge–Se": 2.57, "Sn–Se": 2.76}}, "ground_state": {"method": "r²SCAN+rVV10", "program": "dft", "energy_above_hull_meV_per_atom": 11}, "notes_on_the_results": {"notes": ["The bowing is of the gap from near k = (0, 0, 0.33) to near k = (0, 0.32, 0), which is 1.53 eV in GeSe and 1.04 in SnSe.", "Among measured and predicted phases the hull is of SnSe (Pnma) and GeSe (R-3m), and lies 6 meV per atom below the end members in this structure, from which the mixing energy is taken.", "The structure is the supercell's average, in GeSe's symmetry, and the atoms lie up to 0.21 Å from its sites. A learned potential took the relaxation's first steps, and DFT finished it.", "The GeSe on the hull lies 29 meV per atom below a measured form, which is in space group Pnma (COD 1528768).", "Another structure of this formula, one from OQMD in space group Pm, lies 3 meV per atom above the crystal, which counts as a tie, and has nearly the same volume."]}, "run_times": {"this_property": ["r²SCAN+rVV10 single point, 4 runs (8 atoms): from 18 s (96 k-points) to 40 s (36 k-points, spin-polarised) on 4 vCPUs, summing to 1.7 min.", "r²SCAN+rVV10 relaxation, 2 runs (8 atoms): 1.9 min (80 k-points, 9 steps) and 2.0 min (50 k-points, 11 steps) on 4 vCPUs.", "r²SCAN+rVV10 relaxation, 3 runs: from 31 s (8 atoms, 210 k-points, 9 steps) to 38 min (96 atoms, 2×2×2 k-mesh, 7 steps) on 16 vCPUs (AMD EPYC), summing to 40 min.", "r²SCAN+rVV10 single point with band energies, 7 runs (8 atoms): from 8 s (60 k-points, bands at 11 k-points) to 46 s (60 k-points, bands at 84 k-points) on 4 vCPUs, summing to 2.0 min.", "r²SCAN+rVV10 single point with band energies, 2 runs: 4 s (8 atoms, 48 k-points, bands at 84 k-points) and 27 min (96 atoms, 1 k-point, bands at 8 k-points) on 16 vCPUs.", "The learned potential PET-MAD, first guess at the structure, which DFT may not use (8 atoms): 10 s on 4 vCPUs (Intel Xeon).", "The learned potential PET-MAD, relaxations of the shaken end members, with the choice of their supercell (96 atoms): 34 s on 4 vCPUs (Intel Xeon).", "HSE06 single point with band energies, 4 runs (8 atoms, bands at 7 k-points): from 1.8 min (72 k-points) to 3.6 min (108 k-points) on 16 vCPUs, summing to 11 min.", "icet and the learned potential PET-MAD, search for a special quasirandom structure, and its relaxation to start DFT from (96 atoms): 53 s on 4 vCPUs (Intel Xeon).", "r²SCAN+rVV10+SOC single point with band energies, 2 runs (8 atoms, 12 k-points, bands at 7 k-points): 60 to 72 s each on 4 vCPUs (Intel Xeon).", "HSE06 single point with unfolded bands (96 atoms, 1 k-point, bands at 6 k-points): 90 min on 32 vCPUs (Intel Xeon).", "Together these used 69 vCPU-hours.", "Its runs, timed or not, include those on its pure end members."]}}